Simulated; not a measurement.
{"formula": "Cs2W3O9(TeO3)", "space_group": "P6_3", "property": "the elastic constants, and the bulk, shear and Young's moduli, in a hybrid", "method": {"name": "small strains in a hybrid, starting from the crystal as relaxed in PBE0", "program": "dft", "run_in": "PBE0", "as_run": ["The DFT code strained the relaxed crystal in PBE0. Its stresses are corrected for a coarse k-mesh by runs of r²SCAN."], "by_quantity": ["bulk modulus: PBE0, Hill's mean"], "in_general": "The crystal is strained slightly along each independent direction, in the hybrid that relaxed it and its own magnetic order. Each cell's atoms are relaxed on a coarse k-mesh, and r²SCAN's change of stress on a fine one corrects for that, except in a magnetic or correlated insulator, or where a strain nearly closes r²SCAN's gap. The moduli are Hill's means at 0 K. The DFT code relaxes the crystal and each strained cell's atoms, and gives the stresses. Our own scripts combine them and fit the constants."}, "notes": ["The DFT code strained the relaxed crystal in PBE0. Its stresses are corrected for a coarse k-mesh by runs of r²SCAN."], "caution": "Some of these results are doubtful; see the notes after them.", "structure": {"cell": {"a": 7.325, "c": 12.768}, "sites": [["Cs", "2b", "1/3", "2/3", 0], ["Cs", "2b", "1/3", "2/3", 0.3678], ["W", "6c", 0.1463, 0.338, 0.6697], ["Te", "2a", 0, 0, 0.4388], ["O", "6c", 0.0902, 0.5483, 0.634], ["O", "6c", 0.1213, 0.2472, 0.1764], ["O", "6c", 0.1286, 0.8675, 0.5077], ["O", "6c", 0.1904, 0.3846, 0.8026]], "relaxed_in": "PBE0", "starting_structure": "a measured one from the Crystallography Open Database"}, "values": {"bulk_modulus_in_GPa": 51, "shear_modulus_in_GPa": 26, "Young's_modulus_in_GPa": 66}, "notes_on_the_results": {"notes": ["Elastic constants in GPa (atoms relaxed under strains of about 1%, x along a and y in the plane of a and b): C₁₁ = 150, C₁₂ = 64.6, C₁₃ = 25.0, C₃₃ = 41.7, C₄₄ = 15.0.", "A polycrystal, by Hill's mean: bulk modulus 51.1 GPa, shear modulus 25.7 GPa, Young's modulus 66.0 GPa, Poisson's ratio 0.28. The crystal is so anisotropic that the mean is only a rough guide, since Reuss's and Voigt's bounds put the bulk modulus between 38.9 and 63.4 GPa and the shear modulus between 21.7 and 29.7 GPa.", "Held at the hybrid's lattice and not its own, and with its atoms relaxed, r²SCAN gives a bulk modulus of 53.1 GPa and a shear modulus of 27.8 GPa."]}, "run_times": {"this_calculation": ["r²SCAN relaxation in a fixed cell for the elastic constants, 5 runs (36 atoms, 48 k-points): from 43 s (6 steps) to 4.9 min (7 steps) on 16 vCPUs, summing to 10 min.", "PBE0 relaxation in a fixed cell for the elastic constants, 4 runs (36 atoms, 4 k-points): from 28 s (5 steps) to 96 s (8 steps) on 16 vCPUs, summing to 3.1 min.", "r²SCAN single point for the elastic constants, 6 runs (36 atoms): from 17 s (4 k-points) to 71 s (48 k-points) on 4 vCPUs (Intel Xeon), summing to 4.0 min.", "r²SCAN single point for the elastic constants, 2 runs (36 atoms, 48 k-points): 23 to 70 s each on 16 vCPUs.", "Together these used 4.2 vCPU-hours."]}}